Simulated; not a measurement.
{"formula": "CaBiTeO6", "space_group": "P-31c", "property": "electric field gradients and quadrupole couplings", "method": {"name": "r²SCAN", "program": "dft", "known_error": "In our tests on 74 crystals, none a known magnet or with a U, 83 quadrupole couplings lay typically 10% from the measured ones, but small ones can be far off, and in four salts with nearly degenerate d orbitals Fe's Mössbauer splittings were mostly 1.6 to 3 times too large."}, "notes": ["The gradients are for atoms at rest. Vzz is the tensor's principal value of largest size. A coupling is the size of eQVzz/h, for the isotope's tabulated quadrupole moment Q (Stone, IAEA, INDC(NDS)-0833, 2021, and for Bi arXiv:2503.19488). The gradients are calculated with harder PAW data than usual, which can change the gradients at elements other than Bi by about a tenth.", "Spin–orbit coupling is left out, which can move the gradients at and beside Bi and Te. In our tests it moved some heavy elements' by next to nothing, and Bi's in Bi₂Se₃ by over half.", "The gradients are those of the magnetic state, whose order, uneven filling of the orbitals or slight distortion can give a site a gradient or an asymmetry that the structure's symmetry forbids. Where it makes a site's atoms differ, the largest is given. An NQR line leaves out the hyperfine field of that order, which would split it.", "The remaining notes are on the crystal's structure and ground state.", "Without a U, r²SCAN can turn an insulating oxide or halide with moments into a metal.", "r²SCAN can give a metal moments that are too large, or that the real one lacks, and can choose the wrong order.", "By the formula's charges, its Bi or Te has a partly filled s shell, so in the real crystal those ions may split into two valences, and have no moments. In our tests the lowest forms of BaBiO₃, SrBiO₃ and BiO₂ had two Bi sites and no moments."], "caution": "Some of these results are doubtful; see the notes after them.", "structure": {"cell": {"a": 5.537, "c": 9.727}, "sites": [["Ca", "2b", 0, 0, 0], ["Bi", "2c", "1/3", "2/3", 0.25], ["Te", "2d", "2/3", "1/3", 0.25], ["O", "12i", 0.0414, 0.3821, 0.6369]], "relaxed_in": "r²SCAN", "starting_structure": "a calculated one from the Alexandria database"}, "values": {"sites": {"Ca": {"Vzz_1e21_V_per_m2": 0.33, "asymmetry": 0.0, "isotope": "43Ca", "quadrupole_coupling_size_MHz": 0.325, "highest_NQR_line_MHz": 0.07}, "Bi": {"Vzz_1e21_V_per_m2": 19.7, "asymmetry": 0.0, "Vzz_axis": "along c", "isotope": "209Bi", "quadrupole_coupling_size_MHz": 201, "highest_NQR_line_MHz": 33.5}, "Te": {"Vzz_1e21_V_per_m2": 3.31, "asymmetry": 0.0}, "O": {"Vzz_1e21_V_per_m2": 10.2, "asymmetry": 0.96, "isotope": "17O", "quadrupole_coupling_size_MHz": 6.3, "highest_NQR_line_MHz": 1.68}}}, "ground_state": {"method": "r²SCAN", "program": "dft", "energy_above_hull_meV_per_atom": 97, "magnetic_order": "ferromagnetic", "kind_of_order_is_decided_in_this_method": false}, "notes_on_the_results": {"notes": ["By Löwdin's projections, Bi's p orbital along the axis of Vzz holds 0.50 electrons, and the two across it 0.55 each on average. These counts move charge from anions to cations, so they compare only between sites with like neighbours, and to about 0.03 electron. In our tests an imbalance of under 0.2 electron followed the gradient poorly.", "At Ca, Te and O, a coarser mesh of k-points may change the gradient by up to a quarter, or by 0.04 × 10²¹ V/m² where it is small.", "Where the asymmetry is near 1, Vzz's sign and axis say little.", "The remaining notes are on the crystal's structure and ground state.", "The magnetic order is undecided, since a rougher run with opposed spins, which are slight within the atomic spheres, ended near or below parallel spins and wasn't followed up."]}, "run_times": {"this_property": ["r²SCAN single point with electric field gradients, 2 runs (18 atoms, spin-polarised, 800 eV cutoff): 53 s (405 k-points) and 1.7 min (1,008 k-points) on 16 vCPUs (AMD EPYC).", "r²SCAN single point (18 atoms, 405 k-points, spin-polarised): 37 s on 16 vCPUs (AMD EPYC).", "Together these used 51 vCPU-minutes."]}}